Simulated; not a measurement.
{"series": "MoO2Br2* + Si* → MoO2Br* + SiBr* on Mo(110)", "what_changes": "the layer that covers the face", "about": "These values are gathered from the members' own records, and the series may have further members that aren't given here. A pair of members is compared in the methods that have both. The methods disagree on it if two put it in opposite orders, each by more than any stated margin, and it's otherwise too close to tell if one is within that margin. Signs are counted likewise. A percentage is null where the mean size is within the margin. Agreement between methods doesn't show that they're right.", "quantities": [{"quantity": "the top above the reactants, in eV", "methods_and_checks": ["Plane-wave PAW DFT. rev-vdW-DF2 made the structures and vibrations, from starts that learned potentials proposed, and r²SCAN+rVV10, optB88-vdW and RPBE are single points on those structures. optB88-vdW is close kin to rev-vdW-DF2, so their agreement shows little. RPBE has no dispersion, so it binds large fragments too weakly, to the slab and to each other. A star marks what is adsorbed. Energies are electronic, with no zero-point energy unless they say so. PET-MAD ran with D3 dispersion. A covered cell keeps its whole layer, and no barrier to getting through that is counted. Against 15 barriers of small molecules on Ru, Rh, Ir and NiAl, derived from measurements (three are those of functionals that match molecular beams, one of them RPBE), the mean absolute error was 0.41 eV (46% of the mean size) in rev-vdW-DF2, 0.50 (55%) in r²SCAN+rVV10, 0.35 (39%) in optB88-vdW and 0.16 (18%) in RPBE. On average rev-vdW-DF2 put the 7 from the gas 0.56 eV (77%) too low, the 5 splittings on the surface 0.29 eV (31%) too low and the 3 recombinations 0.28 eV (22%) too high. In rev-vdW-DF2, 29 differences between them of over 0.2 eV (0.87 on average) were 58% off, and 86% had the right sign. So rev-vdW-DF2 missed our pass mark (0.2 eV and 25%, with differences under 50% off and 85% right in sign). RPBE met it. Trends between faces are barely tested. No measured case had a halogen, a precursor or a large ligand, or was on Mo or a silicide. That check is of clean faces. Among spectators only two values were checked, water's binding among O on Ru and CO's barrier to burning among O on Rh (with 0.44 of a layer, against the measured 0.5), and the mean absolute error was 0.18 eV (20% of the mean size) in rev-vdW-DF2, 0.33 (37%) in r²SCAN+rVV10, 0.18 (21%) in optB88-vdW and 0.27 (30%) in RPBE. These are too few for a pass."], "members": [{"member": "none", "rev-vdW-DF2": 1.2, "r²SCAN+rVV10": 1.26, "optB88-vdW": 1.16, "RPBE": 0.87}, {"member": "Si*, 12 in the cell, or 10.7 a nm²", "note": "On the lowest proposed path DFT couldn't converge this step's saddle, so the barrier is only an estimate, which may be too high or too low. Its own record lists doubts.", "rev-vdW-DF2": 0.34, "r²SCAN+rVV10": 0.45, "optB88-vdW": 0.36, "RPBE": 0.73}], "agreement": {"margin": 0.05, "all methods but RPBE": {"on_each_member's_sign": {"agree": 2, "disagree": 0}, "on_each_pair's_order": {"agree": 1, "disagree": 0}}, "all methods": {"on_each_member's_sign": {"agree": 2, "disagree": 0}, "on_each_pair's_order": {"agree": 1, "disagree": 0}}, "r²SCAN+rVV10 against rev-vdW-DF2": {"on_each_member's_sign": {"agree": 2, "disagree": 0}, "on_each_pair's_order": {"agree": 1, "disagree": 0}, "mean_difference": 0.085, "mean_absolute_difference_as_percent_of_the_mean_size": 11.0, "mean_absolute_difference_in_changes_between_members_as_percent_of_their_mean_size": 5.8}, "optB88-vdW against rev-vdW-DF2": {"on_each_member's_sign": {"agree": 2, "disagree": 0}, "on_each_pair's_order": {"agree": 1, "disagree": 0}, "mean_difference": -0.01, "mean_absolute_difference_as_percent_of_the_mean_size": 3.9, "mean_absolute_difference_in_changes_between_members_as_percent_of_their_mean_size": 7.0}, "RPBE against rev-vdW-DF2": {"on_each_member's_sign": {"agree": 2, "disagree": 0}, "on_each_pair's_order": {"agree": 1, "disagree": 0}, "mean_difference": 0.03, "mean_absolute_difference_as_percent_of_the_mean_size": 46.8, "mean_absolute_difference_in_changes_between_members_as_percent_of_their_mean_size": 83.7}}}]}